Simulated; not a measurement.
{"material": "amorphous SiO₂/largely crystalline HfO₂ with an oxide layer of 75% Ca and 25% Mg", "family": "dipole layers between amorphous silica and largely crystalline hafnia", "design": {"dopant": "Ca", "codopant": "Mg", "share": 25}, "added_cations_1e14_per_cm2": {"Ca": 5.44, "Mg": 1.81}, "method": "Learned potentials made this structure. NEP89 quenched the two films, and PET-MAD relaxed them, and then, with every mass set to 25 u, melted the middle of the stack at 5000 K, held it at 3200 K for 4.5 ps, cooled it to 1400 K in 9 ps and then to 100 K, and relaxed it. r²SCAN in our DFT code at 500 eV (PAW, Γ point, dipole correction) then relaxed it for up to 12 steps, towards 0.12 eV/Å. Atoms tagged 0 stayed where the potentials put them, and those tagged 2 moved as one body. The undoped stacks' and crystalline oxides' values were calculated beforehand in our DFT code, with the same PAW files. A threshold shift is the vacuum step of a blank, which is the same stack with a layer of HfO₂, less this stack's.", "check_against_measurements": {"summary": "This method missed its check against measured shifts twice. At first, against the stack with no layer, only three of La, Al, Y, Mg and Sc had the right sign, where four were asked. The blank was brought in after that, and Ti, Ta, Sr and three lanthanides were tried, the last with Y standing in for them in the melt. Differences between layers were then 0.32 V off (root mean square), where 0.25 was allowed and predicting no change gives 0.44. Against the blank, ten of the 11 shifts were too negative, and two of the three measured as positive weren't reproduced. The most negative shift was about twice the largest reported for it, and for the four new elements with negative measured shifts, differences were no better than predicting none. So the check supports a large change's direction, and not its size. Most measured doses are unknown, and two values are inferred from abstracts. The other elements, and the gap, thickness and energy, are unchecked.", "properties": {"threshold shift": {"bar": "missed, with differences between layers 0.32 V off, where 0.25 was allowed and predicting no change gives 0.44, and two of three measured positive shifts not reproduced", "least_change_taken_as_resolved": "0.75 V"}}}, "limits": "There is no silicon channel, gate metal or fixed charge, and the layer was put at the interface by hand. The potentials have no explicit long-range electrostatics. PET-MAD's energies favour large dipoles more than r²SCAN's do, so it probably exaggerates differences between layers. The slab's free faces can set its gap. The melt's height is fixed by an assumed volume for each oxide, which the added thickness mostly repeats.", "zero_of_the_shifts": "The blank only adds HfO₂ to HfO₂, which should shift nothing, yet its vacuum step lies 0.26 ± 0.05 V from that of the stack with no layer, for an unknown cause. So the zero of these shifts is unsure by about that much, and those from the blank were mostly more negative than the measured ones.", "cells": 127, "threshold_shift_V": {"mean": -0.756, "standard_error": 0.079}, "added_thickness_angstrom": {"mean": 1.872, "standard_error": 0.025}, "slab_gap_r2SCAN_plus_HSE06_opening_eV": {"mean": 4.939, "standard_error": 0.048}, "energy_per_cation_from_crystalline_oxide_eV": {"mean": -0.467, "standard_error": 0.03}, "single_cells_shifts_V": [-1.02, -0.45, -0.29, -1.16, -2.19, 1.08, -0.74, -1.96, -1.13, -1.15, -0.99, 2.18, -1.51, -1.4, -1.11, -0.85, -1.9, -1.5, -1.53, -1.47, -1.37, -1.23, -0.64, -0.91, 0.07, -2.39, -1.14, -0.78, 0.26, -0.52, -0.86, -0.59, 0.26, 1.17, -1.6, -1.64, -2.87, -1.48, -2.59, -1.31, -0.55, -0.55, -1.29, -1.28, 0.4, -0.57, -0.41, -1.71, -1.18, -1.36, 0.22, -0.2, 0.03, -0.11, -3.17, -1.09, -2.19, -1.16, -0.96, -2.17, 0.24, -0.2, -1.15, -0.34, -1.43, 0.83, 0.05, -1.51, -1.2, -0.45, -0.06, 0.8, -0.39, 0.49, -0.82, -1.82, -1.51, -0.78, -0.09, -1.0, -0.37, 0.03, -0.96, 0.12, 0.26, -0.82, 0.9, -1.7, -1.17, 0.23, -0.84, 1.34, 0.34, 0.39, -1.09, -0.49, -1.04, -0.64, -1.59, -1.6, 0.16, -1.5, -1.01, 0.55, -0.49, -0.89, -1.33, 0.07, -0.54, -0.42, -1.76, -1.63, -0.48, 0.26, -0.72, -1.32, -1.63, -0.94, -0.67, 0.11, -1.31, -0.05, -0.98, -1.41, -1.02, 0.84, -0.27], "report": "Means over 127 cells, each ± its standard error. Of its oxygens, 59% also bind Si and 54% Hf. Its depths have a standard deviation of 2.1 Å.\nMg: effective coordination number 4.1, with Mg–O bonds of 2.01 Å. Of its oxygens, 57% also bind Si and 52% Hf. Its depths have a standard deviation of 2.5 Å.\nAgainst the stack with no layer, Si–O–Si bridges change by −2.9 ± 0.2 a cell, and oxygens on just one Si by +5.9 ± 0.4. Against the blank, whose HfO₂ itself opens about two bridges, they change by −0.8 ± 0.2 and +1.8 ± 0.4.\nThickness added to the stack with no layer: +1.87 ± 0.02 Å. The melt was held 1.93 Å taller, by an assumed 26.5 Å³ for each added cation with its oxygen, so this thickness mostly repeats an input.\nGap of the whole slab: 4.94 ± 0.05 eV, against 5.10 in the blank. It is r²SCAN's mean of 3.90 eV, plus the 1.04 eV that HSE06 adds in 4 of the cells.\nIn r²SCAN the highest filled state lies 94% on O, with 32% in the two unmelted outer layers. In r²SCAN the lowest empty state lies 51% on O, 35% on Hf, 9% on Si, with 60% in the two unmelted outer layers. A state's shares are as our DFT code divides it among the atoms, and another division would give other shares.\nEnergy to take in a cation from CaO (space group 225, relaxed in r²SCAN in VASP) and MgO (space group 225, relaxed in r²SCAN in VASP): −0.47 ± 0.03 eV. It includes what the fast quench leaves in the glass.\nr²SCAN's root mean square force on the melted atoms was 0.20 eV/Å before it relaxed them. The largest force left in a cell has a median of 0.10 eV/Å, and is at most 1.75.", "run_times": ["melt and quench of 2 cells with the learned potential PET-MAD, 64 runs (160 atoms): 1,933 to 5,438 s each on 4 vCPUs (AMD EPYC, Intel Xeon).", "r²SCAN relaxation in our DFT code, 127 runs (160 atoms): 93 to 488 s each on 16 vCPUs (AMD EPYC, Intel Xeon).", "HSE06 single point in our DFT code, 4 runs (160 atoms): 426 to 916 s each on 16 vCPUs (AMD EPYC, Intel Xeon)."]}